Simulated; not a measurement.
{"formula": "CaF2", "space_group": "Fm-3m", "property": "a first look at the phonon spectrum and its stability", "method": {"name": "harmonic phonons in a learned potential, starting from the crystal as relaxed in r²SCAN", "program": "the learned potential PET-MAD", "settings": {"potential": "PET-MAD"}, "run_in": "PET-MAD", "by_quantity": ["standard entropy: PET-MAD, harmonic, on a structure that the potential relaxed and DFT didn't, at 298 K", "heat capacity: PET-MAD, harmonic, at constant volume, on a structure that the potential relaxed and DFT didn't, at 298 K", "highest phonon at Γ without LO–TO splitting: PET-MAD, harmonic, on a structure that the potential relaxed and DFT didn't"], "in_general": "The potential, and not DFT, relaxes the crystal. Force constants come from moving each atom in a supercell. A potential has no electric fields or spins, so the LO–TO splitting is missing. In PET-MAD, 14 of 217 non-magnetic crystals known at room temperature have imaginary modes, and nine in ten of the stable ones' entropies lie within 8% of measured ones (CRC Handbook; Robie and Hemingway, 1995). The potential gives the forces, and no DFT is run. Our own scripts relax the crystal, and find the force constants and frequencies at the calculated wavevectors. phonopy interpolates, and the scripts sum over its modes."}, "notes": ["Harmonic phonons in the learned potential PET-MAD, which learned r²SCAN, from moving each atom in a supercell at least 15 Å across. The potential itself relaxed the crystal, to 13.50 Å³ per atom, and every value here is for that structure, which DFT didn't relax. The potential has no electric fields, so a polar insulator's LO–TO splitting is missing, and the top of its spectrum may be too low.", "Dispersion: every mode's frequency in cm⁻¹ along three lines from Γ, in the reciprocal axes of the conventional cell, up to the wave that doubles the primitive cell. A point with * is interpolated."], "structure": {"cell": {"a": 5.439}, "sites": [["Ca", "4a", 0, 0, 0], ["F", "8c", 0.25, 0.25, 0.25]], "relaxed_in": "r²SCAN", "starting_structure": "a measured one from the Crystallography Open Database"}, "values": {"has_no_imaginary_phonon_by_a_learned_potential": true, "lowest_optical_phonon_at_Γ_(negative_if_imaginary)_by_a_learned_potential_in_cm⁻¹": 245, "highest_phonon_at_Γ_without_the_LO_shift_by_a_learned_potential_in_cm⁻¹": 317, "lowest_phonon_among_the_waves_that_double_the_cell_(negative_if_imaginary)_by_a_learned_potential_in_cm⁻¹": 125, "most_imaginary_phonon_(negative_or_0_if_there_is_none)_by_a_learned_potential_in_cm⁻¹": 0, "top_of_the_phonon_spectrum_by_a_learned_potential_in_cm⁻¹": 447, "mean_phonon_frequency_by_a_learned_potential_in_cm⁻¹": 247, "ratio_of_the_lowest_phonon_gap's_upper_edge_to_its_lower_(1_if_there_is_no_gap)_by_a_learned_potential": 1, "zero-point_energy_by_a_learned_potential_in_meV_per_atom": 45.9, "vibrational_entropy_at_298_K_by_a_learned_potential_in_J/(K·mol_of_atoms)": 23.9, "harmonic_heat_capacity_at_298_K_by_a_learned_potential_in_J/(K·mol_of_atoms)": 22.0}, "notes_on_the_results": {"notes": ["Stability: no mode is imaginary at the wavevectors that were calculated, and the interpolation finds none between them, though it can miss a weak instability to a uniform strain.", "At Γ the optical modes are at 245 (×3) and 317 (×3) cm⁻¹. The whole spectrum's top is 447 cm⁻¹.", "On the zone's boundary, where a wave doubles the cell, the lowest mode at each point is 125 cm⁻¹ at L and 141 cm⁻¹ at X. The softest has 75% of its kinetic energy on Ca and 25% on F, and moves the atoms mostly across the wavevector. Ca moves furthest.", "The spectrum has no gap wider than 6 cm⁻¹.", "The mean frequency is 247 cm⁻¹. By element it is 216 for Ca and 263 for F. At 298 K the root-mean-square displacement along one axis is 0.088 Å for Ca and 0.101 Å for F.", "The zero-point energy is 45.9 meV per atom, and the vibrational free energy, with it, is 13 meV per atom at 298 K, −90 at 600 K and −285 at 1000 K. At 298 K the entropy is 23.9 and the heat capacity at constant volume 22.0 J/(K·mol of atoms), which is 88% of 3R. These leave out anharmonicity, thermal expansion and any part of the electrons or spins.", "Along (ζ, 0, 0), ζ = 0: 0 (×3), 245 (×3), 317 (×3); ζ = 1/4*: 44 (×2), 102, 250 (×2), 299, 320 (×2), 356; ζ = 1/2: 90 (×2), 193, 227 (×2), 249, 323 (×2), 444; ζ = 3/4*: 135 (×2), 183, 196 (×2), 269, 328 (×2), 424; ζ = 1: 141, 168 (×2), 178 (×2), 313, 331 (×2), 387.", "Along (ζ, ζ, 0), ζ = 0: as above; ζ = 1/4*: 68, 75, 130, 253, 254, 297, 307, 320, 407; ζ = 1/2: 131, 135, 218, 235, 254, 263, 286, 332, 389; ζ = 3/4*: 144, 174, 202, 206, 223, 274, 318, 326, 374; ζ = 1: 141, 168 (×2), 178 (×2), 313, 331 (×2), 387.", "Along (ζ, ζ, ζ), ζ = 0: as above; ζ = 1/8*: 45 (×2), 82, 249 (×2), 311, 313 (×2), 346; ζ = 1/4: 86 (×2), 153, 252 (×2), 303 (×2), 307, 439; ζ = 3/8*: 115 (×2), 208, 258 (×2), 290 (×2), 303, 420; ζ = 1/2: 125 (×2), 235, 269 (×2), 279 (×2), 332, 350."]}, "run_times": {"this_calculation": ["The learned potential PET-MAD, relaxation, and finite-displacement phonons in a supercell (192 atoms, 18 displacements): 27 s on 4 vCPUs (AMD EPYC).", "phonopy, phonon spectrum and thermal properties from given force constants (3 atoms): 2 s on 4 vCPUs (Intel Xeon).", "phonopy, phonon dispersion from given force constants (3 atoms): 2 s on 4 vCPUs (Intel Xeon).", "Together these used 2.1 vCPU-minutes."]}}